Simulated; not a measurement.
{"material": "ZrNi₂Si₂ on InP(001)", "family": "metallic compounds on III–V and II–VI semiconductors", "design": {"semiconductor": "InP", "face": "(001)", "contact": "ZrNi2Si2"}, "name": "ZrNi₂Si₂ on InP(001)", "semiconductor": "InP", "semiconductor_face": "(001)", "contact": "ZrNi2Si2", "contact_structure": "relaxed from COD 1530965", "contact_space_group": "I4/mmm", "spin": "none, so any magnetic order is left out", "terminating_element": null, "segregated_element": null, "method": "Periodic cells of alternating semiconductor and contact, each with two interfaces and its own orientation of the contact, which takes the strain. The learned potential PET-MAD chose each cell's endings and arrangement. Our DFT code then relaxed all but the semiconductor's middle in r²SCAN (PAW, 480 eV). A barrier joins r²SCAN's Fermi level to the bulk's HSE06 band edges through the electrostatic potential in that middle, with spin–orbit coupling in the valence edge. It and the interface energy are means of the cell's two interfaces. The interface energy is against the bulk semiconductor and the strained contact, whose strain energy is the learned potential's, at the chemical potentials given, which are in the middle of any range that is left free, and against the pure element for any added atoms. That with no reservoir has each cell at the potentials that favour it least, of those that the two crystals allow. A relaxation has settled once its forces are under 0.12 eV/Å and the next step promises under 0.03 eV, or once they are under 0.35 eV/Å and two steps have gained under 0.03 eV.", "check_against_measurements": {"summary": "This method failed its comparison with measurements on such contacts. Against 47 published barriers of cleanly laid contacts on III–V crystals, nearly all pure metals and two on an antimony-covered face, it was 0.30 eV off (root mean square), and 0.19 eV too low on average. The difference between two contacts on one crystal was 0.22 eV off, which is worse than the 0.17 eV of predicting none, though the difference between two semiconductors under one metal did beat that. These compounds, the ordered alloys and interface energies are unchecked. So these values are this method's, and aren't known to be a real contact's.", "properties": {}}, "notes": ["with one cell, the barrier is that of the arrangement found, and another search could give a different one", "every interface is clean and at 0 K; the search lets the outer 3 to 4 Å of each crystal mix, which for a reactive metal can take up most or all of the contact, as that may be only 11 Å thick", "the search is short and can miss the lowest arrangement, and the barriers have no image lowering or band bending", "the k-mesh is shifted to leave out the zone's centre, so states at a band's very edge aren't sampled; a negative barrier means that the Fermi level lies in the band, and its size is rough", "VASP supplied the band edges' small steps from the k-mesh to the true extrema, and the spin–orbit shift"], "caution": "Some of these results are doubtful; see the notes after them.", "electron_barrier_eV": 0.44, "hole_barrier_eV": 0.9, "hse06_band_gap_eV": 1.34, "interface_energy_J_per_m2": 0.19, "interface_energy_with_no_reservoir_J_per_m2": 2.07, "values_are": "means over the cells", "cells_without_a_result": 0, "barrier_standard_error_eV": 0.14, "barrier_standard_error_is": "from the 0.14 eV by which such a contact's cells usually scatter", "chemical_potentials_against_the_elements_eV": {"In": -0.38, "P": -0.38, "Zr": -1.41, "Ni": -0.71, "Si": -0.71}, "cells": [{"contact_face": "(001)", "contact_strains_percent": [-0.4, -0.4], "area_angstrom2": 69.7, "formula": "In32Ni30P38Si30Zr20", "electron_barrier_eV": 0.44, "hole_barrier_eV": 0.9, "interface_energy_J_per_m2": 0.19, "k_mesh": [4, 4, 1], "largest_force_eV_per_angstrom": 0.034, "relaxation_settled": true, "thickest_mixed_layer_angstrom": 0.0, "contact_atoms": 80, "contact_atoms_over_3.6_angstrom_from_the_semiconductors": 60, "structure_from_the_learned_potential": {"lattice_angstrom": [[8.349, 0.0, 0.0], [0.0, 8.349, 0.0], [2.511, -0.82, 41.381]], "species": ["Ni", "Ni", "Ni", "Ni", "Ni", "Ni", "Ni", "Ni", "Ni", "Ni", "Si", "Si", "Si", "Si", "Si", "Zr", "Zr", "Zr", "Zr", "Zr", "P", "P", "P", "P", "P", "In", "In", "In", "In", "P", "P", "P", "P", "In", "In", "In", "In", "P", "P", "P", "P", "In", "In", "In", "In", "P", "P", "P", "P", "In", "In", "In", "In", "P", "P", "P", "P", "In", "In", "In", "In", "P", "P", "P", "P", "In", "In", "In", "In", "P", "P", "P", "P", "In", "In", "In", "In", "P", "P", "P", "P", "In", "In", "In", "In", "P", "P", "P", "P", "P", "Zr", "Zr", "Zr", "Zr", "Zr", "Si", "Si", "Si", "Si", "Si", "Ni", "Ni", "Ni", "Ni", "Ni", "Ni", "Ni", "Ni", "Ni", "Ni", "Si", "Si", "Si", "Si", "Si", "Zr", "Zr", "Zr", "Zr", "Zr", "Si", "Si", "Si", "Si", "Si", "Ni", "Ni", "Ni", "Ni", "Ni", "Ni", "Ni", "Ni", "Ni", "Ni", "Si", "Si", "Si", "Si", "Si", "Zr", "Zr", "Zr", "Zr", "Zr", "Si", "Si", "Si", "Si", "Si"], "cartesian_positions_angstrom": [[2.505, 1.238, -15.859], [5.853, 2.907, -15.858], [4.179, 6.248, -15.854], [3.338, 3.735, -15.845], [5.022, 0.413, -15.845], [6.695, 5.416, -15.836], [1.664, 7.08, -15.836], [8.354, 2.074, -15.834], [7.518, 7.92, -15.817], [0.839, 4.574, -15.818], [3.348, 7.926, -14.662], [5.012, 4.57, -14.661], [1.689, 2.889, -14.631], [6.671, 1.257, -14.63], [8.355, 6.247, -14.602], [0.847, 0.389, -13.489], [7.507, 3.762, -13.488], [5.818, 7.078, -13.45], [2.538, 5.424, -13.452], [4.178, 2.077, -13.417], [3.349, 7.931, -12.447], [5.007, 4.572, -12.447], [1.585, 2.939, -12.4], [6.767, 1.218, -12.399], [8.348, 6.252, -12.344], [6.11, 6.483, -10.482], [2.237, 6.032, -10.489], [2.713, 2.011, -10.197], [5.636, 2.153, -10.191], [6.261, 4.322, -8.962], [2.086, 8.193, -8.964], [6.255, 0.08, -8.795], [2.098, 4.087, -8.8], [4.207, 4.207, -7.366], [4.139, 8.311, -7.367], [-0.037, 4.163, -7.411], [0.038, 8.362, -7.408], [4.175, 6.258, -5.879], [4.175, 2.084, -5.922], [0.001, 6.26, -5.931], [0.001, 2.087, -5.918], [6.262, 2.087, -4.428], [6.262, 6.262, -4.428], [2.087, 2.087, -4.428], [2.087, 6.262, -4.428], [6.262, 4.174, -2.952], [6.262, 0.0, -2.952], [2.087, 4.174, -2.952], [2.087, 0.0, -2.952], [0.0, 8.349, -1.476], [0.0, 4.174, -1.476], [4.174, 8.349, -1.476], [4.174, 4.174, -1.476], [0.0, 2.087, 0.0], [0.0, 6.262, 0.0], [4.174, 2.087, 0.0], [4.174, 6.262, 0.0], [2.087, 6.262, 1.476], [2.087, 2.087, 1.476], [6.262, 6.262, 1.476], [6.262, 2.087, 1.476], [2.087, 0.0, 2.952], [2.087, 4.174, 2.952], [6.262, 0.0, 2.952], [6.262, 4.174, 2.952], [4.174, 4.174, 4.428], [4.174, 8.349, 4.428], [0.0, 4.174, 4.428], [0.0, 0.0, 4.428], [4.175, 6.262, 5.917], [4.177, 2.087, 5.924], [0.001, 6.261, 5.93], [0.001, 2.086, 5.879], [6.3, 2.056, 7.369], [6.249, 6.302, 7.408], [2.052, 2.124, 7.365], [2.1, 6.228, 7.407], [6.184, 4.17, 8.799], [2.166, 8.361, 8.796], [1.939, 4.176, 8.957], [6.408, 8.351, 8.962], [4.238, 0.638, 10.189], [4.107, 3.561, 10.193], [0.218, 0.143, 10.487], [8.13, 4.042, 10.49], [0.011, 6.27, 12.346], [5.047, 4.681, 12.402], [3.322, 7.852, 12.404], [1.688, 2.921, 12.448], [6.677, 1.263, 12.448], [4.183, 2.091, 13.414], [7.53, 3.734, 13.455], [0.837, 0.453, 13.455], [2.496, 5.426, 13.49], [5.866, 7.11, 13.491], [0.009, 6.265, 14.608], [4.999, 4.58, 14.635], [3.367, 7.949, 14.638], [1.686, 2.922, 14.664], [6.681, 1.259, 14.664], [6.686, 5.428, 15.822], [1.682, 7.098, 15.824], [0.842, 4.606, 15.842], [4.185, 6.265, 15.841], [7.527, 7.924, 15.843], [2.523, 1.25, 15.853], [5.846, 2.932, 15.852], [0.01, 2.09, 15.859], [5.02, 0.416, 15.863], [3.35, 3.762, 15.863], [7.522, 3.766, 17.114], [4.186, 2.09, 17.125], [0.849, 0.414, 17.114], [5.859, 7.09, 17.117], [2.513, 5.437, 17.117], [0.011, 6.265, 18.27], [5.019, 4.597, 18.275], [1.68, 2.927, 18.274], [6.691, 1.254, 18.274], [3.352, 7.933, 18.275], [7.524, 3.762, 19.431], [4.185, 2.089, 19.437], [0.847, 0.419, 19.431], [5.856, 7.097, 19.432], [2.514, 5.43, 19.431], [0.845, 4.595, 20.693], [5.856, 2.925, 20.693], [2.515, 1.254, 20.694], [7.527, 7.932, 20.691], [4.186, 6.262, 20.693], [6.691, 5.43, 20.697], [3.351, 3.761, 20.694], [0.013, 2.091, 20.691], [5.021, 0.418, 20.694], [1.682, 7.099, 20.694], [0.014, 6.265, 21.956], [5.021, 4.593, 21.956], [1.682, 2.926, 21.954], [6.693, 1.254, 21.948], [3.352, 7.932, 21.954], [0.848, 0.421, 23.107], [5.854, 7.099, 23.109], [2.516, 5.43, 23.112], [7.527, 3.76, 23.109], [4.184, 2.089, 23.107], [0.017, 6.266, 24.272], [5.014, 4.59, 24.272], [1.689, 2.927, 24.268], [6.69, 1.253, 24.26], [3.342, 7.929, 24.268]]}, "structure_relaxed_in_r2scan": {"lattice_angstrom": [[8.349, 0.0, 0.0], [0.0, 8.349, 0.0], [2.511, -0.821, 41.381]], "species": ["Ni", "Ni", "Ni", "Ni", "Ni", "Ni", "Ni", "Ni", "Ni", "Ni", "Si", "Si", "Si", "Si", "Si", "Zr", "Zr", "Zr", "Zr", "Zr", "P", "P", "P", "P", "P", "In", "In", "In", "In", "P", "P", "P", "P", "In", "In", "In", "In", "P", "P", "P", "P", "In", "In", "In", "In", "P", "P", "P", "P", "In", "In", "In", "In", "P", "P", "P", "P", "In", "In", "In", "In", "P", "P", "P", "P", "In", "In", "In", "In", "P", "P", "P", "P", "In", "In", "In", "In", "P", "P", "P", "P", "In", "In", "In", "In", "P", "P", "P", "P", "P", "Zr", "Zr", "Zr", "Zr", "Zr", "Si", "Si", "Si", "Si", "Si", "Ni", "Ni", "Ni", "Ni", "Ni", "Ni", "Ni", "Ni", "Ni", "Ni", "Si", "Si", "Si", "Si", "Si", "Zr", "Zr", "Zr", "Zr", "Zr", "Si", "Si", "Si", "Si", "Si", "Ni", "Ni", "Ni", "Ni", "Ni", "Ni", "Ni", "Ni", "Ni", "Ni", "Si", "Si", "Si", "Si", "Si", "Zr", "Zr", "Zr", "Zr", "Zr", "Si", "Si", "Si", "Si", "Si"], "cartesian_positions_angstrom": [[2.507, 1.24, -15.87], [5.851, 2.913, -15.866], [4.178, 6.252, -15.854], [3.346, 3.737, -15.858], [5.014, 0.419, -15.859], [6.698, 5.418, -15.836], [1.66, 7.085, -15.835], [8.352, 2.076, -15.832], [7.52, 7.922, -15.82], [0.836, 4.58, -15.822], [3.347, 7.928, -14.66], [5.012, 4.577, -14.658], [1.693, 2.9, -14.662], [6.665, 1.254, -14.655], [8.354, 6.25, -14.608], [0.858, 0.396, -13.48], [7.498, 3.758, -13.477], [5.814, 7.087, -13.451], [2.544, 5.415, -13.454], [4.179, 2.078, -13.439], [3.344, 7.946, -12.426], [5.015, 4.554, -12.425], [1.613, 2.937, -12.41], [6.748, 1.216, -12.403], [8.352, 6.25, -12.334], [6.12, 6.515, -10.495], [2.226, 6.0, -10.497], [2.729, 2.008, -10.186], [5.62, 2.156, -10.187], [6.263, 4.332, -8.974], [2.086, 8.183, -8.974], [6.255, 0.083, -8.784], [2.094, 4.083, -8.785], [4.217, 4.214, -7.373], [4.133, 8.304, -7.373], [-0.047, 4.161, -7.403], [0.047, 8.359, -7.402], [4.174, 6.259, -5.871], [4.174, 2.085, -5.925], [0.0, 6.26, -5.921], [0.0, 2.086, -5.907], [6.262, 2.087, -4.428], [6.262, 6.262, -4.428], [2.087, 2.087, -4.428], [2.087, 6.262, -4.428], [6.262, 4.174, -2.952], [6.262, 0.0, -2.952], [2.087, 4.174, -2.952], [2.087, 0.0, -2.952], [0.0, 8.349, -1.476], [0.0, 4.174, -1.476], [4.174, 8.349, -1.476], [4.174, 4.174, -1.476], [0.0, 2.087, 0.0], [0.0, 6.262, 0.0], [4.174, 2.087, 0.0], [4.174, 6.262, 0.0], [2.087, 6.262, 1.476], [2.087, 2.087, 1.476], [6.262, 6.262, 1.476], [6.262, 2.087, 1.476], [2.087, 0.0, 2.952], [2.087, 4.174, 2.952], [6.262, 0.0, 2.952], [6.262, 4.174, 2.952], [4.174, 4.174, 4.428], [4.174, 8.349, 4.428], [0.0, 4.174, 4.428], [0.0, 0.0, 4.428], [4.174, 6.262, 5.908], [4.175, 2.088, 5.926], [0.001, 6.262, 5.922], [0.001, 2.088, 5.872], [6.305, 2.047, 7.375], [6.25, 6.311, 7.404], [2.046, 2.131, 7.376], [2.1, 6.216, 7.406], [6.177, 4.171, 8.785], [2.174, 8.357, 8.788], [1.926, 4.177, 8.977], [6.423, 8.35, 8.976], [4.248, 0.648, 10.188], [4.103, 3.536, 10.188], [0.256, 0.142, 10.498], [8.092, 4.036, 10.5], [0.012, 6.269, 12.335], [5.047, 4.658, 12.408], [3.322, 7.872, 12.411], [1.707, 2.928, 12.432], [6.662, 1.256, 12.435], [4.185, 2.091, 13.448], [7.522, 3.726, 13.452], [0.845, 0.456, 13.457], [2.503, 5.412, 13.481], [5.866, 7.12, 13.481], [0.01, 6.265, 14.609], [5.006, 4.577, 14.659], [3.362, 7.955, 14.662], [1.683, 2.924, 14.664], [6.683, 1.258, 14.668], [6.687, 5.433, 15.822], [1.681, 7.097, 15.824], [0.842, 4.61, 15.84], [4.185, 6.266, 15.837], [7.526, 7.919, 15.839], [2.524, 1.257, 15.863], [5.843, 2.926, 15.864], [0.01, 2.092, 15.861], [5.02, 0.419, 15.876], [3.347, 3.763, 15.872], [7.522, 3.768, 17.106], [4.184, 2.092, 17.128], [0.845, 0.413, 17.104], [5.86, 7.09, 17.113], [2.51, 5.441, 17.112], [0.01, 6.266, 18.298], [5.023, 4.593, 18.303], [1.68, 2.924, 18.297], [6.691, 1.259, 18.299], [3.346, 7.938, 18.301], [7.527, 3.766, 19.447], [4.186, 2.09, 19.461], [0.842, 0.418, 19.445], [5.854, 7.097, 19.45], [2.514, 5.431, 19.448], [0.847, 4.597, 20.693], [5.858, 2.932, 20.692], [2.51, 1.253, 20.689], [7.527, 7.928, 20.693], [4.183, 6.265, 20.696], [6.69, 5.43, 20.701], [3.35, 3.763, 20.692], [0.013, 2.092, 20.685], [5.018, 0.417, 20.692], [1.68, 7.101, 20.694], [0.014, 6.263, 21.94], [5.017, 4.596, 21.94], [1.68, 2.926, 21.935], [6.692, 1.255, 21.922], [3.35, 7.935, 21.937], [0.843, 0.419, 23.083], [5.857, 7.097, 23.088], [2.515, 5.431, 23.088], [7.522, 3.761, 23.086], [4.187, 2.094, 23.082], [0.017, 6.265, 24.281], [5.014, 4.595, 24.281], [1.69, 2.929, 24.272], [6.69, 1.257, 24.255], [3.34, 7.93, 24.274]]}}], "notes_on_the_results": {"notes": ["in cell 1 the two interfaces together are rich in the semiconductor's anions, as the search could choose among a face's endings and add atoms; a real contact with fewer to draw on could have another barrier", "the search could add or remove atoms at the chemical potentials given, as if from a reservoir, and the interface energy includes what that gained; had the two crystals been their only source, with pure elements left over, the same cells would give 2.07 J/m², or less if those elements reacted in turn"]}, "run_times": ["structure search with the learned potential PET-MAD (150 atoms): 596 s on 16 vCPUs (AMD EPYC).", "r²SCAN relaxation in our DFT code (150 atoms): 270 s on 16 vCPUs (AMD EPYC).", "r²SCAN single point in our DFT code (150 atoms): 1,190 s on 16 vCPUs (AMD EPYC)."]}